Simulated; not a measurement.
{"formula": "Zn3ScGaO6", "space_group": "R3m", "property": "second-order optical susceptibility", "method": {"name": "r²SCAN perturbation theory to third order, for the electrons at low frequency with the ions held", "program": "The DFT code, with our own scripts for the figures over directions", "known_error": "In our tests on 17 crystals with gaps over 1.5 eV in r²SCAN, a main entry was typically 15% from the one measured with infrared light and at worst 3 times it, in NaNO₂, and small entries were far rougher."}, "notes": ["The response has local fields but no excitons, and keeps r²SCAN's own gap, which is about 2.1 eV on its k-mesh, though a mesh can miss the band edges.", "d is half of χ⁽²⁾, in Voigt's notation with x along a and z along c. Symmetry, and Kleinman's at low frequency, gives the entries that aren't listed, and all change sign in the inverted crystal.", "A powder's d is Kurtz and Perry's root mean square over orientations, which ignores phase matching. The largest d is a size, without its sign.", "Miller's ratio is the powder's d over the cube of the mean linear susceptibility.", "r²SCAN can make the gap of an oxide of Zn far too narrow and the electrons' response too large, as in our tests it made ZnO's d₃₃ three times what Zu et al. (arXiv:2304.14532) measured.", "The remaining notes are on the crystal's structure and ground state.", "The gap of an oxide of Zn, Cd, In or tetravalent Sn in r²SCAN is often half the real one."], "structure": {"cell": {"a": 3.256, "c": 41.267}, "sites": [["Zn", "3a", 0, 0, 0], ["Zn", "3a", 0, 0, 0.1263], ["Zn", "3a", 0, 0, 0.5225], ["Sc", "3a", 0, 0, 0.2613], ["Ga", "3a", 0, 0, 0.3965], ["O", "3a", 0, 0, 0.0633], ["O", "3a", 0, 0, 0.174], ["O", "3a", 0, 0, 0.3487], ["O", "3a", 0, 0, 0.4445], ["O", "3a", 0, 0, 0.57], ["O", "3a", 0, 0, 0.9527]], "relaxed_in": "r²SCAN", "starting_structure": "a calculated one, made by putting other elements into a structure from the Materials Project or the Crystallography Open Database and relaxing it with the learned potential PET-OMat"}, "values": {"powder_d_pm_per_V": 1.84, "largest_d_with_pump_and_harmonic_polarised_alike_pm_per_V": 2.21, "light_polarised_for_that_d": "at θ = 53° from z and φ = −30° from x", "d_pm_per_V": {"d31": 1.79, "d33": 0.54, "d22": 0.06}, "refractive_indices_for_light_polarised": {"across c": 2.019, "along c": 1.998}, "miller_ratio_pm_per_V": 0.065}, "ground_state": {"method": "r²SCAN", "program": "dft", "energy_above_hull_meV_per_atom": 24, "magnetic_order": "none"}, "run_times": {"this_property": ["r²SCAN DFPT Raman tensors and χ⁽²⁾ with their ground state (11 atoms, 100 k-points, 200-point k-mesh for the density and further k-points of its own for the field's response): 4.3 min on 16 vCPUs (Intel Xeon)."]}}